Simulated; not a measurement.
{"material": "amorphous Hf₉₀Si₁₀ oxide", "family": "amorphous high-κ oxides", "design": {"base": "Hf", "second": "Si", "second_percent": 10, "third": null, "third_percent": 0, "fourth": null, "fourth_percent": 0, "nitrogen": 0}, "nominal_atomic_percent": {"Hf": 30.0, "O": 66.67, "Si": 3.33}, "method": "The learned potential PET-MAD-S 1.6 cooled 6 melts of about 100 atoms (starting temperature 4100 to 4500 K) at 90 to 99 K/ps, with its pressure corrected to DFT's, to 45% of their starting temperature, and then to 300 K in a few ps. r²SCAN+rVV10 then relaxed each glass's atoms and volume at 0 K. Springs kept the hot anions from pairing. So fast a quench leaves more disorder than a real glass has, and the composition may really crystallise or unmix. VASP then calculated the cells in r²SCAN+rVV10 at one k-point, without spin. A cell counts as relaxed if no force is over 0.15 eV/Å. A learned potential proposes how the ions follow a strain or a field, and directions in which it slides are pinned. That can leave one cell's modulus a fifth too high. The moduli are Voigt's averages, an upper bound. Neighbours are counted within 1.32 times the cation's usual distance to its three nearest anions, and their means are over the cations. The mean bond length averages each kind of bond's median. The formation energy is from the elements' crystals and molecules, whose runs had their own cutoff and k-meshes, with no correction. The electrons' responses are plain r²SCAN's. The spectrum is of independent electrons on a finer mesh, with the empty bands raised by HSE06's shift. Tauc's line is fitted where α is 30,000 to 200,000 per cm, and no gap is given where it ends well below the cells' lowest transitions. The index is at 633 nm, from ε∞ in a finite field, with that spectrum's dispersion.", "check_against_measurements": {"summary": "Against measurements on dense films and bulk glasses of oxides and oxynitrides, this method's mean error, and its root-mean-square error in a change, were: density 1% low and 5% (45 cases); Young's modulus 18% low and 21% (29 cases); index 1% high and 3% (34 cases); dielectric constant κ 3% low and 37% (76 cases); Tauc gap 13% low and 23% (31 cases, and 1 with no value). Over amorphous materials of all sorts, they were 1% high and 2% for 50 bond lengths, and 1% high and 13% for 53 coordination numbers. No formation energy or thermal conductivity was compared.", "properties": {"density": {"bar": "met", "least_change_taken_as_resolved": "12%"}, "Young's modulus": {"bar": "missed, with an error in a change of 21% (23% among films), against a bar of 11% and 64% for predicting no change", "least_change_taken_as_resolved": "26%"}, "refractive index": {"bar": "missed, with an error in a change of 4.1% among films, against a bar of 3.5% and 19% for predicting no change", "least_change_taken_as_resolved": "7%"}, "dielectric constant κ": {"bar": "missed, with an error in a change of 37% (45% among films), against a bar of 15% and 90% for predicting no change", "least_change_taken_as_resolved": "57%"}, "Tauc gap": {"bar": "missed, with an error in a change of 23%, against a bar of 9% and 39% for predicting no change", "least_change_taken_as_resolved": "26%"}, "mean bond length": {"bar": "missed, with an error in a change of 2.7% among films, against a bar of 2% and 22% for predicting no change", "least_change_taken_as_resolved": "4%"}, "mean coordination number": {"bar": "missed, with an error in a change of 13% (15% among films), against a bar of 10% and 69% for predicting no change", "least_change_taken_as_resolved": "17%"}}}, "density_g_per_cm3": {"mean": 8.672, "standard_error": 0.057, "cells": 6}, "youngs_modulus_gpa": {"mean": 148.324, "standard_error": 4.867, "cells": 5}, "refractive_index": {"mean": 2.034, "standard_error": 0.007, "cells": 4}, "static_dielectric_constant": {"mean": 17.283, "standard_error": 0.651, "cells": 4}, "tauc_gap_ev": {"mean": 5.644, "standard_error": 0.039, "cells": 4}, "mean_coordination": {"mean": 6.06, "standard_error": 0.043, "cells": 6}, "mean_bond_length_angstrom": {"mean": 2.07, "standard_error": 0.003, "cells": 6}, "formation_energy_ev_per_atom": {"mean": -3.646, "standard_error": 0.006, "cells": 6}, "reuss_lower_bound_on_youngs_modulus_gpa": 140.052, "neighbours": {"Hf": {"O": {"number": 6.278, "median_distance_angstrom": 2.101}}, "O": {"Hf": {"number": 2.825, "median_distance_angstrom": 2.101}, "Si": {"number": 0.205, "median_distance_angstrom": 1.637}}, "Si": {"O": {"number": 4.1, "median_distance_angstrom": 1.637}}}, "spectrum": {"note": "Near and below the gap it includes the defect states that so fast a quench leaves.", "photon_energy_ev": [4.6, 5.1, 5.6, 6.1, 6.6, 7.1, 7.6, 8.1, 8.6], "epsilon_2": [0.0, 0.0, 0.023, 0.291, 1.13, 2.655, 4.233, 5.079, 5.244]}, "notes_on_the_results": {"remarks": ["Cell 4 gave no elastic constants. They came out unstable, which this method's noise can cause.", "HSE06's highest filled and lowest empty levels at Γ, which may be a defect's, lie 5.46, 5.48, 5.60, 5.51 eV apart in the cells. It puts the six levels on each side of the gap 1.12 eV further apart, on average, than r²SCAN does.", "Tauc's line is fitted to the cells' mean r²SCAN spectrum of independent electrons, raised by that much, where α is 30,000 to 200,000 cm⁻¹. α first reaches 10,000 cm⁻¹ at 5.80 eV and 100,000 cm⁻¹ at 6.45 eV.", "The cells' own indices are 2.015, 2.034, 2.043, 2.044, and those cells' mean density is 8.735 g/cm³."]}, "run_times": ["melt and quench on the learned potential PET-MAD-S 1.6 (with VASP's single points, to correct its pressure), 6 runs (99 to 102 atoms): 4,457 to 9,176 s each on 4 vCPUs (AMD EPYC, Intel Xeon).", "r²SCAN+rVV10 relaxation in VASP, 6 runs (99 to 102 atoms): 257 to 559 s each on 16 vCPUs (AMD EPYC, Intel Xeon).", "r²SCAN response to a field in VASP, 4 runs (99 to 102 atoms): 782 to 2,155 s each on 16 vCPUs (AMD EPYC, Intel Xeon).", "r²SCAN+rVV10 force constants in VASP, 4 runs (99 to 102 atoms): 500 to 1,377 s each on 16 vCPUs (AMD EPYC, Intel Xeon).", "r²SCAN+rVV10 elastic constants in VASP, 5 runs (99 to 102 atoms): 797 to 1,768 s each on 16 vCPUs (AMD EPYC, Intel Xeon).", "HSE06 levels in VASP, 4 runs (99 to 102 atoms): 162 to 209 s each on 16 vCPUs (AMD EPYC, Intel Xeon).", "r²SCAN optical spectrum in VASP, 4 runs (99 to 102 atoms): 736 to 993 s each on 16 vCPUs (AMD EPYC).", "r²SCAN+rVV10 elastic constants in VASP, with no result: 864 s on 16 vCPUs (AMD EPYC)."]}